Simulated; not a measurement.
{"formula": "Ca2RuO4", "space_group": "Cmce", "property": "Bader charges", "method": {"name": "r²SCAN, with Bader's analysis of the density", "program": "our DFT code", "known_error": "In our tests on over 100 crystals, our DFT code's and VASP's mean charges of an element differed by 0.01 e in the median, and by about 0.3 e at most, in perchlorates, where our DFT code's match a calculation with all the electrons."}, "notes": ["Sites are numbered by element in the order of the structure's list, and are given only where an element's atoms differ by 0.05 e or more.", "A Bader charge is not an oxidation state: in a salt it's usually smaller, and in an alloy it also counts how the atoms share the space.", "Our own script averages the atoms' charges, and gives any maximum of the density on a bond between two like atoms of a non-metal or metalloid to those atoms.", "Electrons between the atoms, as in an electride, count as an atom's unless the density has a maximum there.", "The remaining notes are on the crystal's structure and ground state.", "A real form can lie above another if it is made at high pressure or temperature. DFT can also misrank two forms, as r²SCAN puts rutile above anatase, and hcp Co above bcc.", "Without a U, r²SCAN can turn an insulating oxide or halide with moments into a metal.", "r²SCAN can give a metal moments that are too large, or that the real one lacks, and can choose the wrong order."], "caution": "The crystal's structure or ground state is in some doubt; see the notes after the results.", "values": {"mean_charges_e": {"Ca": 1.59, "Ru": 1.83, "O": -1.25}, "charges_of_unlike_sites_e": {"O1": -1.36, "O2": -1.14}, "mean_basin_volumes_Å3": {"Ca": 11.9, "Ru": 10.3, "O": 13.2}}, "structure": {"cell": {"a": 12.458, "b": 5.284, "c": 5.285}, "sites": [["Ca", "8d", 0.3471, 0, 0], ["Ru", "4a", 0, 0, 0], ["O", "8d", 0.1653, 0, 0], ["O", "8f", 0, 0.1836, 0.3162]], "relaxed_in": "r²SCAN", "starting_structure": "a calculated one from the Materials Project"}, "ground_state": {"method": "r²SCAN", "program": "our DFT code", "energy_above_hull_meV_per_atom": 29, "magnetic_order": "ferromagnetic", "kind_of_order_is_decided_in_this_method": false}, "notes_on_the_results": {"notes": ["The remaining notes are on the crystal's structure and ground state.", "Another structure of this formula, a measured one (COD 1526044) in space group Pbca, lies 9 meV per atom below the crystal.", "The magnetic order is undecided, since the lowest states are too close to rank with confidence.", "The ground state leaves out spin–orbit coupling, which is strong on Ru, and can change or remove the moments, and with them the order and any gap."]}, "run_times": {"this_property": ["Our DFT code, r²SCAN single point with Bader charges (14 atoms, 768 k-points, spin-polarised): 81 s on 16 vCPUs (Intel Xeon)."]}}